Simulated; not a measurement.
{"formula": "SrCuUS4", "space_group": "P2_1/m", "property": "band gap", "method": {"name": "HSE06, without phonons or spin–orbit coupling", "program": "dft", "known_error": "We have no test on such magnets, and in our tests on four magnetic dioxides of actinides HSE06 missed the measured gap by 0.3 eV on average."}, "notes": ["Whether the gap is direct is judged in the zone of the magnetic cell, which is twice as large as the crystal's primitive cell and folds its bands.", "HSE06 with spin–orbit coupling isn't set up here for magnets.", "Spin–orbit coupling, which is left out, splits a partly filled f shell, and may change this gap markedly.", "The remaining notes are on the crystal's structure and ground state.", "A partly filled 5f shell has several states in r²SCAN, and a calculation can end in one that is up to 0.1 eV per atom above the lowest, with another gap and another ranking of the magnetic orders.", "The ground state's moments on uranium are the spins alone, without the orbital moments that spin–orbit coupling brings. The real moments on uranium, and their order, may be quite different, or they may vanish.", "r²SCAN puts the filled 5f levels of uranium too high and the empty ones too low, which can close a gap.", "The ground state's band edges weren't searched for again with spin–orbit coupling, so its gap with that may be too wide. The ground state's two gaps alone don't show whether spin–orbit coupling has inverted the bands.", "r²SCAN can give a metal moments that are too large, or that the real one lacks, and can choose the wrong order."], "caution": "The crystal's structure or ground state is in some doubt; see the notes after the results.", "structure": {"cell": {"a": 6.683, "b": 5.739, "c": 8.259, "beta": 107.6}, "sites": [["Sr", "2e", 0.2667, 0.25, 0.063], ["Cu", "2e", 0.7611, 0.25, 0.685], ["U", "2e", 0.2609, 0.25, 0.5632], ["S", "2e", 0.57, 0.25, 0.4093], ["S", "2e", 0.5642, 0.25, 0.8637], ["S", "4f", 0.0177, 0.5147, 0.7286]], "relaxed_in": "r²SCAN", "starting_structure": "a calculated one from the Alexandria database"}, "values": {"band_gap_eV": 0.63, "gap_type": "direct", "least_direct_gap_eV": 0.63, "band_gap_with_spin_orbit_eV": null}, "ground_state": {"method": "r²SCAN", "program": "dft", "energy_above_hull_meV_per_atom": 34, "band_gap_eV": 0.0, "band_gap_with_spin_orbit_eV": 0.05, "magnetic_order": "antiferromagnetic"}, "notes_on_the_results": {"notes": ["The structure was relaxed as a metal's, since r²SCAN leaves it no gap.", "The remaining notes are on the crystal's structure and ground state.", "The ground state's bands, in r²SCAN, touch or overlap only slightly, and that functional can close a real gap."]}, "run_times": {"this_property": ["HSE06 single point with band energies, 6 runs (28 atoms, 18 k-points, spin-polarised): from 31 min to 57 min (both of those: bands at 15 k-points) on 32 vCPUs (Intel Xeon), summing to 4.0 h.", "PBEsol+U single point, 2 runs (28 atoms, 6 k-points, spin-polarised): 78 to 87 s each on 4 vCPUs (Intel Xeon).", "PBEsol+U search for the lowest filling of the orbitals (28 atoms, 6 k-points, spin-polarised, light settings): 8.6 min on 4 vCPUs (Intel Xeon).", "Together these used 128 vCPU-hours."]}}